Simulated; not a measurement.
{"formula": "La3CuGeSe7", "space_group": "P6_3", "property": "point defect", "of": {"defect": "Al on Ge's site"}, "method": {"name": "HSE06 supercell at one k-point, with the atoms held where r²SCAN+rVV10 left them after a search in PBEsol, and corrected for its size", "program": "VASP 6.6.1, with our DFT code for the band gap and the permittivities, and pydefect 0.10.1 for the correction"}, "notes": ["Charges from +1 to −1 were calculated, in a supercell of 48 atoms whose images lie 10.7 Å apart. There, at one mean-value k-point, away from Γ, VASP relaxed ten defect structures with PBEsol, and then, with r²SCAN+rVV10, the best at each charge that the defect held. A relaxation stops, often at its first step in the second functional, once it is predicted to gain under 4 meV more in the first or 8 meV in the second, and that gain is counted. One that runs out of steps may have up to 50 meV left. The size correction (after Kumagai and Oba) uses a static permittivity of 15.0 to 16.9 by axis.", "Only the nearest neighbours are listed, so longer bonds may be left out.", "The remaining notes are on the crystal's structure and ground state.", "r²SCAN+rVV10 puts Cu's and Ag's filled d levels too high, so such a compound's gap is typically 0.6 to 1.1 eV too narrow, and can close."], "caution": "Some of these results are doubtful; see the notes after them.", "structure": {"cell": {"a": 10.718, "c": 6.154}, "sites": [["La", "6c", 0.1306, 0.3562, 0], ["Cu", "2a", 0, 0, 0.0274], ["Ge", "2b", "1/3", "2/3", 0.4147], ["Se", "2b", "1/3", "2/3", 0.7924], ["Se", "6c", 0.0926, 0.2524, 0.5165], ["Se", "6c", 0.1006, 0.5797, 0.2644]], "relaxed_in": "r²SCAN+rVV10", "starting_structure": "a measured one from the Crystallography Open Database"}, "values": {"host_band_gap_eV": 2.15, "stable_charges": [0, -1], "transition_levels": [{"charges": "0/-1", "above_valence_band_eV": null, "below_conduction_band_eV": null}]}, "ground_state": {"method": "r²SCAN+rVV10", "program": "our DFT code", "energy_above_hull_meV_per_atom": 0, "magnetic_order": "none"}, "notes_on_the_results": {"notes": ["VASP then ran HSE06 on three of the defect's structures and on the perfect cell, with the atoms held. Those are the states that were stable in r²SCAN or might become so, and the hybrid hasn't tested any other charge. The valence-band top is the perfect cell's highest level, moved by r²SCAN's step from its k-point to the true top, and the gap of 2.1 eV is HSE06's by our DFT code.", "A carrier is widely spread in the hybrid. In so small a cell its exchange with itself and the size correction then make its level too deep, so that isn't settled. In our tests such acceptors came out 0.15 to 0.35 eV deeper than measured.", "As the Fermi level rises through the gap, the defect's charge goes from 0 to −1. (0/−1) isn't settled, and came out 0.16 eV above the valence-band top and 1.99 eV below the conduction-band bottom. No positive state was found to be stable in the gap (though the crossing (+1/0) lies only 0.27 eV inside the valence band).", "Counting from the valence-band top, the study from r²SCAN+rVV10's energies, in the same gap, has (0/−1) shallow, about 0.053 eV from the valence-band top by a hydrogen-like model.", "At a charge of −1, it has 4 Se at 2.33 to 2.39 Å, where Ge had 4 Se at 2.32 to 2.37 Å. At a charge of 0, with one unpaired electron, it has 4 Se at 2.33 to 2.39 Å, where Ge had 4 Se at 2.32 to 2.37 Å.", "At a charge of 0 a carrier has a wide orbital, which in so small a cell gains up to 0.11 eV too much by exchange with itself, so it may be bound that much less.", "Much of the conduction-band bottom lies on La, whose 4f levels r²SCAN+rVV10 misplaces, so the defect's levels are less sure than usual."], "on_the_method": {"known_error": "Only two deep acceptors' levels were checked, which were 0.06 and 0.13 eV deeper than measured."}}, "run_times": {"this_property": ["Our DFT code, r²SCAN single point (24 atoms, 36 k-points): 44 s on 4 vCPUs (AMD EPYC).", "Our DFT code, r²SCAN single point (24 atoms, 96 k-points): 24 s on 16 vCPUs (AMD EPYC).", "Our DFT code, r²SCAN single point with band energies, 2 runs (24 atoms, 36 k-points): 26 s (bands at 18 k-points) and 40 s (bands at 38 k-points) on 16 vCPUs (AMD EPYC).", "Our DFT code, HSE06 single point with band energies (24 atoms, 36 k-points, bands at 4 k-points): 9.7 min on 32 vCPUs (AMD EPYC).", "Our DFT code, r²SCAN single point with band energies (24 atoms, 45 k-points, bands at 4 k-points): 46 s on 4 vCPUs (AMD EPYC).", "Our DFT code, r²SCAN DFPT Γ-point phonons, permittivity and Born charges with their ground state (24 atoms, 45 k-points, further k-points of its own for the field's response): 3.2 min on 16 vCPUs (AMD EPYC).", "pydefect, finite-size charge corrections, 12 runs: 2 to 3 s each on 4 vCPUs, summing to 26 s.", "Its runs, timed or not, include those on the perfect crystal, and the semilocal search for the defect's structures."]}}